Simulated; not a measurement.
{"formula": "NaSrCeF6", "space_group": "P3", "property": "relaxed structure and formation energy", "method": {"name": "r²SCAN+U (U = 1 eV on Ce)", "program": "dft", "known_error": "On oxides and halides of Ce and uranium in our tests, it missed measured formation enthalpies by 0.04 eV per atom on average."}, "notes": ["A learned potential took the relaxation's first steps, and DFT finished it. No distortion of lower symmetry was looked for, except any that an order of spins or orbitals brings, so the crystal may be unstable against one.", "The hull is built from a list of measured and predicted phases of these elements, in the same method. Most of those were relaxed by a learned potential and then loosely by DFT, which in a few left the potential's cell as it was.", "The energies of the metals with a U, and of O₂, F₂ and Cl₂, each have a shift that is fitted to measured formation enthalpies.", "In our tests on fluorides of Cr and Co, the method favoured the metal's higher valence by about 0.2 eV per metal atom, which bears on the energy above the hull.", "A label such as F1 counts that element's sites, in the structure's order.", "The formation energy is relative to bcc Na, fcc Sr (ferromagnetic in r²SCAN, unlike the real metal; the moments lower that metal by about 8 meV per Sr atom), Ce's fitted energy and F₂'s fitted energy.", "Our list of phases has no other structure of this formula, so none was compared.", "The electrons with a U may settle in several states, and this is the lowest that a search found in this cell. The moment on Ce is the spin alone, without the orbital moment, which opposes the spin and is usually larger.", "Its gap is called direct or indirect in the zone of the magnetic cell, which is twice as large as the crystal's primitive cell and folds its bands.", "In our tests on UO₂, CeO₂ and CeF₃, the gap in r²SCAN+U was about 1 to 3 eV too narrow (against the measured gaps in Chen and Kaltsoyannis, J. Phys. Chem. C 126, 11426, 2022; Lukens et al., Chemical Science, 2023; and Itoh et al., Journal of Luminescence, 2009).", "r²SCAN+U can choose the wrong magnetic order, or give one to a crystal that really has none."], "caution": "Some of these results are doubtful; see the notes after them.", "structure": {"cell": {"a": 6.173, "c": 3.802}, "sites": [["Na", "1a", 0, 0, 0], ["Sr", "1b", "1/3", "2/3", 0.2383], ["Ce", "1c", "2/3", "1/3", 0.7196], ["F", "3d", 0.0742, 0.6968, 0.7359], ["F", "3d", 0.3926, 0.0961, 0.2225]], "relaxed_in": "r²SCAN+U (U = 1 eV on Ce)", "before_relaxation": {"source": "a calculated one, made by putting other elements into a structure from the Materials Project or the Crystallography Open Database and relaxing it with the learned potential PET-OMat", "space_group": "P3", "cell": {"a": 6.257, "c": 3.845}, "sites": [["Na", "1a", 0, 0, 0], ["Sr", "1b", "1/3", "2/3", 0.2358], ["Ce", "1c", "2/3", "1/3", 0.717], ["F", "3d", 0.0705, 0.6929, 0.7313], ["F", "3d", 0.3942, 0.0951, 0.2199]]}}, "values": {"formation_energy_eV_per_atom": -4.087, "energy_above_hull_meV_per_atom": 0, "band_gap_eV": 2.05, "gap_is_direct": true, "least_direct_gap_eV": 2.05, "density_g_per_cm3": 4.83, "volume_Å3_per_atom": 13.94, "magnetic_order": "antiferromagnetic", "kind_of_order_is_decided_in_this_method": false, "net_moment_μB_per_formula_unit": 0.0, "dimensions_of_bonding": 3, "is_polar": true, "nearest_neighbours_Å": {"Na–F": 2.35, "Ce–F": 2.39, "Sr–F": 2.49}, "neighbours": {"Na": "6 F (3 at 2.35 and 3 at 2.36 Å)", "Sr": "9 F (3 at 2.49, 3 at 2.54 and 3 at 2.56 Å) [SrF₉ tricapped trigonal prism]", "Ce": "9 F (3 at 2.39, 3 at 2.47 and 3 at 2.49 Å) [CeF₉ tricapped trigonal prism]", "F1": "1 Na at 2.36 Å, 1 Ce at 2.39 Å and 2 Sr at 2.54 and 2.56 Å", "F2": "1 Na at 2.35 Å, 2 Ce at 2.47 and 2.49 Å and 1 Sr at 2.49 Å"}, "shortest_distances_of_other_pairs_Å": {"Na–Sr": 3.68, "Na–Ce": 3.72, "Na–Na": 3.8, "Sr–Sr": 3.8, "Ce–Ce": 3.8}, "lowest_mixture_of_other_formulas": [{"formula": "NaCeF4", "space_group": "P3", "share_of_atoms": 0.667, "formation_energy_eV_per_atom": -3.984, "structure_is_by_analogy": true}, {"formula": "SrF2", "space_group": "Fm-3m", "share_of_atoms": 0.333, "formation_energy_eV_per_atom": -4.254, "structure_is_from": "the Materials Project"}], "energy_above_that_mixture_meV_per_atom": -13}, "notes_on_the_results": {"notes": ["The lowest orders that were compared lie within 1 meV per magnetic atom of each other, so in this method the crystal would order only below about 10 K, if at all, unless other pairs of spins couple more strongly.", "Through its 6 F, Na shares edges with 3 Sr and 3 Ce, and corners with 3 Sr and 3 Ce. Through its 9 F, Sr shares faces with 2 Sr, edges with 3 Na and 6 Ce, and corners with 3 Na. Through its 9 F, Ce shares faces with 2 Ce, edges with 3 Na and 6 Sr, and corners with 3 Na.", "The magnetic order is undecided, since the lowest states are too close to rank with confidence.", "The gap depends on the order: in r²SCAN+U and on the same k-points, another state, with a net moment of 1.0 μB per formula unit, has a gap that is 0.10 eV narrower.", "Occupations of the f shells' natural orbitals, out of 1 for each spin, with U = 1 eV on Ce: Ce, majority 1.00, 0.02 × 3, 0.01 × 3 and minority 0.02 × 3, 0.01 × 4."]}, "run_times": {"relaxation_and_ground_state": ["r²SCAN+U single point, 12 runs: from 7 s (9 atoms, 48 k-points, light settings) to 99 s (9 atoms, 288 k-points, spin-polarised) on 4 vCPUs, summing to 5.4 min.", "r²SCAN+U single point, 3 runs (spin-polarised): from 20 s (36 atoms, 32 k-points, light settings) to 27 s (18 atoms, 144 k-points) on 16 vCPUs, summing to 74 s.", "r²SCAN+U search for the lowest filling of the orbitals, 2 runs (spin-polarised, light settings): 7 s (18 atoms, 12 k-points) and 43 s (9 atoms, 24 k-points) on 4 vCPUs (AMD EPYC).", "r²SCAN+U relaxation (9 atoms, 72 k-points, spin-polarised, 5 steps): 41 s on 4 vCPUs (AMD EPYC).", "r²SCAN+U single point with band energies, 2 runs (18 atoms, 144 k-points, spin-polarised): 43 s (bands at 75 k-points) and 43 s (bands at 46 k-points) on 16 vCPUs (Intel Xeon).", "Together these used 70 vCPU-minutes."]}}